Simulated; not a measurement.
{"formula": "Pd8AlSi2", "space_group": "C2/m", "property": "electric field gradients and quadrupole couplings", "method": {"name": "r²SCAN", "program": "our DFT code", "known_error": "In our tests on 74 crystals, 83 quadrupole couplings of various elements lay typically 10% from the measured ones, and within 25% four times in five, though small ones can be far off."}, "notes": ["The gradients are for atoms at rest. Vzz is the tensor's principal value of largest size. A coupling is the size of eQVzz/h, for the isotope's tabulated quadrupole moment Q (Stone, IAEA, INDC(NDS)-0833, 2021). A site's number counts its element's sites in the structure's order."], "caution": "Some of these results are doubtful; see the notes after them.", "values": {"sites": {"Pd1": {"Vzz_1e21_V_per_m2": -3.14, "asymmetry": 0.57, "isotope": "105Pd", "quadrupole_coupling_size_MHz": 50.2, "highest_NQR_line_MHz": 14.2}, "Pd2": {"Vzz_1e21_V_per_m2": -1.27, "asymmetry": 0.92, "isotope": "105Pd", "quadrupole_coupling_size_MHz": 20.2, "highest_NQR_line_MHz": 5.42}, "Pd3": {"Vzz_1e21_V_per_m2": -2.4, "asymmetry": 0.78, "isotope": "105Pd", "quadrupole_coupling_size_MHz": 38.3, "highest_NQR_line_MHz": 10.5}, "Pd4": {"Vzz_1e21_V_per_m2": 5.21, "asymmetry": 0.03, "isotope": "105Pd", "quadrupole_coupling_size_MHz": 83.1, "highest_NQR_line_MHz": 24.9}, "Al": {"Vzz_1e21_V_per_m2": 1.55, "asymmetry": 0.33, "Vzz_axis": "at 86° to its shortest bond (to Pd)", "isotope": "27Al", "quadrupole_coupling_size_MHz": 5.49, "highest_NQR_line_MHz": 1.61}, "Si": {"Vzz_1e21_V_per_m2": -0.84, "asymmetry": 0.18}}}, "structure": {"cell": {"a": 14.395, "b": 3.979, "c": 5.927, "beta": 109.79}, "sites": [["Pd", "4i", 0.0946, 0, 0.4701], ["Pd", "4i", 0.1745, 0, 0.9637], ["Pd", "4i", 0.3037, 0, 0.693], ["Pd", "4i", 0.4695, 0, 0.2229], ["Al", "2a", 0, 0, 0], ["Si", "4i", 0.3194, 0, 0.3096]], "relaxed_in": "r²SCAN", "starting_structure": "a calculated one from the Alexandria database"}, "ground_state": {"method": "r²SCAN", "program": "our DFT code", "energy_above_hull_meV_per_atom": 46, "magnetic_order": "none"}, "notes_on_the_results": {"notes": ["By Löwdin's projections, Al's p orbital along the axis of Vzz holds 0.73 electrons, and the two across it 0.75 each on average. These counts move charge from anions to cations, so they compare only between sites with like neighbours, and to about 0.03 electron. In our tests an imbalance of under 0.2 electron followed the gradient poorly.", "The gradient at Pd1, Pd2, Pd3 and Pd4 is what is left of large parts that cancel. In our repeats of gradients over 0.3 × 10²¹ V/m² that passed our other checks, our DFT code's and VASP's sizes differed by over a quarter at 3 of 36 sites of Pd and 12 of 55 of Pt.", "At Pd1, Pd2, Pd3, Pd4 and Si, a coarser mesh of k-points may change the gradient by up to a quarter, or by 0.04 × 10²¹ V/m² where it is small.", "Where the asymmetry is near 1, Vzz's sign and axis say little."]}, "run_times": {"this_property": ["Our DFT code, r²SCAN single point with electric field gradients, 2 runs (11 atoms): 13 s (588 k-points) and 22 s (1,296 k-points) on 16 vCPUs (AMD EPYC).", "Our DFT code, r²SCAN single point (11 atoms, 588 k-points): 18 s on 16 vCPUs (AMD EPYC).", "Together these used 14 vCPU-minutes."]}}